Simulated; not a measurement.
{"formula": "LaPdGaAl2", "space_group": "Imm2", "property": "optical response and colour of a metal", "method": {"name": "r²SCAN", "program": "dft", "known_error": "In our tests on 21 metals, its reflectance near 633 nm missed the measured one by 4 percentage points in the median, but by 19 to 28 in copper, TiN and AuAl₂, and in an earlier test by 38 in VN."}, "notes": ["The spectrum is that of independent particles, without local fields or spin–orbit coupling. The free electrons' damping isn't calculated, but taken as 0.1 eV. The transitions between bands are smeared by 0.1 eV, and their lifetimes, which would smooth peaks and dips, are left out.", "A reflectance is a flat surface's at normal incidence, and the colour is that of its mirror reflection in daylight. They and ε are means over polarisations. The film is free-standing and has that mean ε, and the sunlight is AM1.5G. The sphere is far smaller than the wavelength, and a value for a range is a mean over photon energy.", "r²SCAN misplaces the f levels of La, so the transitions from or to them are unreliable.", "The lowest plasmon is taken as the first energy at which ε₁ rises through zero with an ε₂ under 2, or under 5 if that zero is sharp. The strongest peak of energy loss can lie far higher. Over 8 eV ε₁ often grazes zero, so the plasmon can be many eV wide, and another zero could have counted. Its energy hasn't been tested against measurement."], "values": {"unscreened_plasma_energy_of_free_electrons_eV": 4.65, "least_unscreened_plasma_energy_over_polarisations_eV": 4.33, "polarisation_of_plasmon_and_onset": "along a", "lowest_plasmon_eV": 13.13, "interband_onset_eV": null, "reflectance_percent": {"450 nm": 50, "550 nm": 54, "633 nm": 60, "650 nm": 60}, "permittivity_at_633_nm": {"ε1": -7.3, "ε2": 19}, "interband_ε2": {"0.5 eV": 50, "0.75 eV": 43, "1 eV": 34, "1.25 eV": 27, "1.5 eV": 29, "2 eV": 17, "3 eV": 13, "5 eV": 8.6}, "plasmonic_quality_−ε1/ε2_at_633_nm": 0.39, "colour_CIELAB": {"L*": 79, "a*": 2, "b*": 5, "C*": 5}, "sunlight_absorbed_by_an_opaque_piece_percent": 39, "daylight_through_a_10_nm_film_percent": 28, "width_of_hyperbolic_range_eV": 0.0, "absorption_of_a_small_sphere_in_water_um2_per_um3": {"400 to 700 nm": 17, "700 to 1350 nm": 5.2}, "mean_interband_ε2_from_800_to_2500_nm": 36}, "structure": {"cell": {"a": 4.321, "b": 4.413, "c": 10.636}, "sites": [["La", "2a", 0, 0, 0], ["Pd", "2a", 0, 0, 0.3626], ["Ga", "2b", 0, 0.5, 0.2446], ["Al", "2a", 0, 0, 0.5949], ["Al", "2b", 0, 0.5, 0.7462]], "relaxed_in": "r²SCAN", "starting_structure": "a calculated one from the Alexandria database"}, "ground_state": {"method": "r²SCAN", "program": "dft", "energy_above_hull_meV_per_atom": 66, "magnetic_order": "none"}, "notes_on_the_results": {"notes": ["The free electrons' plasma energy is 4.65 eV (4.9 along a, 4.8 along b and 4.3 along c). The plasmon is given for light polarised along a, where the crystal conducts best. That polarisation's ε₁ first rises through zero at 0.94 eV, but with an ε₂ of 35 that is too damped to count as a plasmon. The lowest zero that is sharp, or has little loss, is the plasmon at 13.13 eV.", "Up to 8 eV, the mean ε₂ of the transitions between bands has a local peak of 52 at 0.6 eV. For light polarised along a, the ε₂ of the transitions between bands is already over 1 at 0.3 eV, the lowest energy that is looked at, so no onset is given. A clear window, in which it stays under 1 just above the plasmon, is looked for only where the plasmon lies under 5 eV.", "At 633 nm, by axis, ε is −12 + 23i along a, −10 + 19i along b and 0.63 + 14i along c. Depending on the polarisation, it reflects 68% along a, 65% along b and 46% along c, a contrast of 21 points by the unrounded values.", "The absorption of a small sphere of it in water has no strong, clear peak between 0.5 and 5 eV, but rises to 64 μm² per μm³ by 5 eV. The sphere's plasmon needs ε₁ near −3.5 and a small ε₂.", "From 1.82 eV to 3.37 eV, ε₁ is negative for one polarisation and positive for another, and that is the widest of several such stretches. But to count as hyperbolic it has to be larger in size than ε₂ in both, and no such range is 0.05 eV wide. Within that stretch it comes nearest at 2.36 eV, where ε is −6.4 + 16i along a, −5.1 + 14i along b and 2.8 + 14i along c."]}, "run_times": {"this_property": ["r²SCAN single point with independent-particle optics (5 atoms, 576 k-points, 72 bands, k·p interpolation between the k-points): 82 s on 4 vCPUs (AMD EPYC)."]}}